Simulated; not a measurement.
{"formula": "AgTaF6", "space_group": "P4_2/mcm", "property": "electric field gradients and quadrupole couplings", "method": {"name": "r²SCAN", "program": "dft", "known_error": "In our tests on 74 crystals, 83 quadrupole couplings of various elements lay typically 10% from the measured ones, and within 25% four times in five, though small ones can be far off."}, "notes": ["The gradients are for atoms at rest. Vzz is the tensor's principal value of largest size. A coupling is the size of eQVzz/h, for the isotope's tabulated quadrupole moment Q (Stone, IAEA, INDC(NDS)-0833, 2021). A site's number counts its element's sites in the structure's order.", "Spin–orbit coupling is left out, which can move the gradients at and beside Ta. In our tests it moved some heavy elements' by next to nothing, and Bi's in Bi₂Se₃ by over half.", "The remaining notes are on the crystal's structure and ground state.", "r²SCAN puts Cu's and Ag's filled d levels too high, so such a compound's gap is typically 1 to 2 eV too narrow, and can close.", "With spin–orbit coupling a gap in r²SCAN is usually too narrow, so it needn't be nearer the real one than the gap without."], "values": {"sites": {"Ag": {"Vzz_1e21_V_per_m2": 1.6, "asymmetry": 0.0}, "Ta": {"Vzz_1e21_V_per_m2": 4.0, "asymmetry": 0.29, "Vzz_axis": "along c", "isotope": "181Ta", "quadrupole_coupling_size_MHz": 306, "highest_NQR_line_MHz": 65.1}, "F1": {"Vzz_1e21_V_per_m2": 3.79, "asymmetry": 0.57}, "F2": {"Vzz_1e21_V_per_m2": 6.34, "asymmetry": 0.04}}}, "structure": {"cell": {"a": 5.007, "c": 9.383}, "sites": [["Ag", "2b", 0, 0, 0.25], ["Ta", "2c", 0.5, 0.5, 0], ["F", "4i", 0.2303, 0.2303, 0], ["F", "8o", 0.308, 0.308, 0.3575]], "relaxed_in": "r²SCAN", "starting_structure": "a measured one from the Crystallography Open Database"}, "ground_state": {"method": "r²SCAN", "program": "dft", "energy_above_hull_meV_per_atom": 0, "magnetic_order": "none"}, "notes_on_the_results": {"notes": ["By Löwdin's projections, Ta's d orbitals hold 2.51 electrons, and dxy + dx²−y² − (dxz + dyz)/2 − dz² is +0.01, with z along the axis of Vzz. These counts move charge from anions to cations, so they compare only between sites with like neighbours, and to about 0.03 electron. A positive imbalance makes Vzz more positive, but uneven p orbitals, which aren't counted, often outweigh it."]}, "run_times": {"this_property": ["r²SCAN single point with electric field gradients (16 atoms, 192 k-points): 14 s on 4 vCPUs (AMD EPYC).", "r²SCAN single point (16 atoms, 192 k-points): 10 s on 4 vCPUs (AMD EPYC).", "Together these used 96 vCPU-seconds."]}}